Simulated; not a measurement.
{"material": "amorphous In₄₆Ga₂₈Zn₂₀Zr₆ oxide", "nominal_atomic_percent": {"Ga": 11.52, "In": 18.93, "O": 58.85, "Zn": 8.23, "Zr": 2.47}, "how_its_cells_were_made": "The learned potential PET-MAD-S 1.6 cooled 6 melts of about 98 atoms (starting temperature 3200 to 3600 K) at 71 to 210 K/ps, with its pressure corrected to DFT's, to 45% of their starting temperature, and then to 300 K in a few ps. VASP, in r²SCAN+rVV10 without spin, then relaxed each glass's atoms and volume at 0 K. Springs kept the hot anions from pairing. So fast a quench leaves more disorder than a real glass has, and the composition may really crystallise or unmix.", "cell": "Number 2 of 6. One cell's values scatter about the glass's.", "atoms_in_the_cell": {"Ga": 12, "In": 18, "O": 57, "Zn": 8, "Zr": 2}, "structure": {"method": "A learned potential's quench, last relaxed in r²SCAN+rVV10 by our DFT code.", "cubic_cell_side_angstrom": 10.714, "positions_angstrom": {"Ga": [[9.47, 2.68, 5.16], [6.03, 2.89, 9.26], [2.06, 8.21, 5.64], [5.95, 5.93, 7.13], [0.33, 8.99, 0.97], [2.91, 4.62, 3.25], [9.53, 1.36, 7.99], [5.79, 4.94, 1.94], [4.3, 0.67, 8.1], [6.69, 9.9, 2.65], [6.31, 2.22, 3.7], [4.11, 2.24, 1.27]], "In": [[9.3, 6.79, 10.6], [5.15, 7.17, 4.51], [4.71, 10.57, 5.1], [8.82, 6.7, 6.12], [9.59, 1.0, 2.47], [8.7, 4.45, 8.22], [9.09, 4.34, 2.61], [2.25, 10.21, 3.02], [0.22, 9.06, 8.53], [1.44, 2.71, 8.31], [9.34, 9.65, 4.95], [7.12, 9.3, 7.28], [4.09, 3.59, 6.28], [0.93, 4.78, 5.73], [3.93, 4.88, 9.43], [1.13, 3.98, 0.86], [1.31, 0.87, 5.77], [2.95, 6.87, 1.25]], "O": [[5.51, 2.28, 5.38], [1.87, 8.34, 2.22], [7.63, 3.46, 9.73], [10.41, 2.84, 1.98], [9.77, 4.81, 0.54], [2.06, 8.12, 7.5], [4.83, 6.78, 8.48], [5.55, 3.11, 2.27], [0.55, 10.62, 1.88], [9.9, 4.39, 4.54], [8.65, 1.1, 0.57], [1.71, 2.34, 10.3], [0.4, 0.39, 7.72], [2.85, 3.33, 1.96], [5.3, 4.15, 8.0], [4.77, 5.55, 5.73], [6.5, 9.03, 9.21], [2.29, 5.52, 10.47], [3.43, 0.51, 1.41], [8.57, 2.43, 6.76], [6.61, 7.53, 6.22], [5.67, 0.5, 3.41], [6.27, 10.39, 0.93], [1.42, 6.66, 4.96], [4.4, 7.97, 0.3], [3.1, 1.8, 7.23], [2.37, 4.59, 7.78], [0.15, 7.14, 9.35], [4.81, 9.91, 7.02], [7.55, 5.1, 6.61], [9.31, 7.54, 4.29], [5.43, 5.41, 0.22], [7.79, 6.27, 9.15], [10.11, 7.52, 1.73], [0.52, 2.75, 6.33], [8.51, 9.97, 2.95], [7.36, 10.52, 5.63], [4.5, 2.8, 10.26], [8.12, 2.53, 3.64], [5.95, 1.41, 8.22], [3.65, 8.66, 4.7], [8.3, 0.16, 8.53], [3.65, 10.33, 9.39], [7.56, 7.91, 0.75], [1.53, 5.54, 2.41], [1.45, 9.41, 10.26], [10.3, 5.52, 7.2], [7.4, 5.51, 2.6], [9.61, 9.17, 10.36], [10.09, 2.88, 8.94], [4.33, 5.83, 2.83], [10.14, 0.99, 4.62], [0.92, 9.56, 5.0], [9.29, 8.67, 6.94], [2.92, 0.77, 4.48], [6.32, 8.23, 3.24], [2.62, 3.88, 4.85]], "Zn": [[3.79, 8.56, 8.38], [1.99, 0.47, 10.61], [1.3, 6.11, 8.37], [6.91, 1.5, 6.53], [9.19, 2.86, 0.03], [8.14, 7.51, 2.67], [0.47, 7.06, 3.29], [4.51, 9.89, 0.37]], "Zr": [[7.9, 10.15, 10.41], [6.2, 7.21, 10.17]]}}, "density": {"method": "The volume that VASP's r²SCAN+rVV10 gave after the learned potential's quench.", "known_error": "It was 4% from the measured density (root mean square) in 45 oxide glasses and dense films.", "g_per_cm3": 6.1}, "thermal_conductivity": {"method": "Calculated by the harmonic theory of Allen and Feldman, in r²SCAN+rVV10 without spin, by our plane-wave PAW DFT code. That relaxed the cell's atoms again at its volume, to 0.003 eV/Å, and found its force constants by perturbation theory, at 500 eV and Γ. They were interpolated to 4×4×4 wavevectors, with the long-ranged forces of the Born charges. A mode's diffusivity sums its couplings to the others by the heat flux, and we gave that sum's delta function a Gaussian's standard deviation of 1 meV, which is four spacings of the lower half of the modes. The modes have Bose–Einstein statistics, and the structure is frozen at every temperature. Anharmonicity, the long free paths of sound waves, any electrons' heat and a film's interfaces are left out.", "known_error": "It usually reads low, and it failed its check on films. For about 55 bulk oxide glasses at room temperature, it gave a median 0.8 of the measured value, and 0.65 to 1.1 for eight in ten. About a quarter of those were measured as diffusivities, which we multiplied by our own heat capacities. For 19 oxide and nitride films the median was 0.8 too, but that range was 0.5 to 1.6, and it predicted the changes between one laboratory's films no better than assuming none. In–Zn and In–Ga–Zn oxides read 0.45 to 0.75, and no oxide of Hf or Zr could be checked. Other temperatures are nearly unchecked, and the cold values can be much lower still, as Si₃N₄'s was at 100 K.", "at_300_k_w_per_m_k": 0.765, "along_x_y_and_z_at_300_k_w_per_m_k": [0.753, 0.757, 0.784], "by_temperature_w_per_m_k": {"100 K": 0.441, "150 K": 0.574, "200 K": 0.662, "250 K": 0.723, "300 K": 0.765, "400 K": 0.816, "500 K": 0.843, "600 K": 0.859}}, "dielectric_response": {"method": "Perturbation theory in r²SCAN+rVV10 by our DFT code, on a shifted 2×2×2 mesh, with the ions' part from the harmonic modes at Γ. One soft mode can dominate that part in a cell.", "known_error": "These weren't themselves checked against measurements. In 356 oxide cells both constants were a median 2% above those of a method in VASP, whose static constant erred by about 25% against measured oxides. That one was 1.6 to 1.8 times too high for five of nine films with much La or Zr, and only 0.4 to 0.6 of the four highest measured constants, those of Nb₂O₅, SrTa₂O₆, LaLuO₃ and a bismuth borate.", "electronic_dielectric_constant": 4.17, "static_dielectric_constant": 16.0, "mean_born_charges_e": {"Ga": 2.88, "In": 3.26, "O": -2.11, "Zn": 2.19, "Zr": 4.92}}, "notes_on_the_results": {"remarks": ["1 of the 6 melts showed Bragg peaks at first, and ended amorphous only when cooled again, faster."]}, "run_times": ["r²SCAN+rVV10 relaxation, perturbation theory with a field and Allen–Feldman sums in our DFT code (97 atoms): 587 s on 16 vCPUs (AMD EPYC)."]}